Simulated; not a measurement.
{"formula": "Mg14NiAlO16", "space_group": "Pmmm", "property": "electronic permittivity and Born charges", "method": {"name": "HSE06 perturbation theory, with the ions held, on the structure from r²SCAN+U (U = 2.4 eV on Ni), in its magnetic order", "program": "dft", "known_error": "In our tests of HSE06 on 15 magnetic insulators, beside four in which it gave no value or didn't finish, the electronic permittivity was typically 6% from the measured one, and no crystal's mean error was much over 10%, except in two compounds of Eu, whose values were 20 and 51% too high."}, "notes": ["The indices and the reflectance, at normal incidence, hold well below the gap and above the vibrations, and the polarisability is by Clausius and Mossotti's relation. A single permittivity is a mean over directions, and the single index and the reflectance follow from the mean electronic permittivity. The principal indices are listed lowest first, and the birefringence is their spread.", "Tensors have x along a and y in the plane of a and b, and a Born tensor is that of the atom at its site's listed position, with a row for each direction of the field. An element's sites are numbered in the structure's order.", "The structure's stability wasn't tested in HSE06.", "The remaining notes are on the crystal's structure and ground state.", "In our tests on oxides, the gap in r²SCAN with a U missed measured ones by 0.5 eV on average, and was about as often too wide as too narrow.", "r²SCAN+U can choose the wrong magnetic order, or give one to a crystal that really has none."], "caution": "The crystal's structure or ground state is in some doubt; see the notes after the results.", "values": {"electronic_permittivity": 3.13, "refractive_index": 1.77, "principal_refractive_indices": [1.759, 1.768, 1.78], "birefringence": 0.021, "reflectance_below_the_gap": 0.077, "electronic_polarisability_Å3_per_formula_unit": 29.4, "electronic_permittivity_tensor": [[3.13, 0, 0], [0, 3.09, 0], [0, 0, 3.17]], "born_charges_e": [{"site": "Mg1", "mean": 2.03, "tensor": [[1.98, 0, 0], [0, 2.12, 0], [0, 0, 1.99]]}, {"site": "Mg2", "mean": 2.05, "tensor": [[2.0, 0, 0], [0, 2.11, 0], [0, 0, 2.03]]}, {"site": "Mg3", "mean": 1.99, "tensor": [[2.03, 0, 0], [0, 2.03, 0], [0, 0, 1.91]]}, {"site": "Mg4", "mean": 2.02, "tensor": [[1.99, 0, 0], [0, 2.0, 0], [0, 0, 2.06]]}, {"site": "Mg5", "mean": 2.01, "tensor": [[1.99, 0, 0], [0, 2.03, 0], [0, 0, 2.0]]}, {"site": "Mg6", "mean": 2.04, "tensor": [[2.06, 0, 0], [0, 1.92, 0], [0, 0, 2.14]]}, {"site": "Mg7", "mean": 2.03, "tensor": [[1.98, 0, 0], [0, 2.02, -0.03], [0, -0.07, 2.07]]}, {"site": "Ni", "mean": 0.86, "tensor": [[0.98, 0, 0], [0, 0.88, 0], [0, 0, 0.71]]}, {"site": "Al", "mean": 3.01, "tensor": [[3.13, 0, 0], [0, 2.98, 0], [0, 0, 2.93]]}, {"site": "O1", "mean": -2.02, "tensor": [[-2.0, 0, 0], [0, -2.1, 0], [0, 0, -1.97]]}, {"site": "O2", "mean": -2.01, "tensor": [[-1.98, 0, 0], [0, -2.03, 0], [0, 0, -2.04]]}, {"site": "O3", "mean": -1.83, "tensor": [[-2.3, 0, 0], [0, -1.67, 0], [0, 0, -1.51]]}, {"site": "O4", "mean": -2.13, "tensor": [[-2.53, 0, 0], [0, -1.85, 0], [0, 0, -2.01]]}, {"site": "O5", "mean": -1.93, "tensor": [[-1.89, 0, 0], [0, -2.15, 0], [0, 0, -1.75]]}, {"site": "O6", "mean": -2.07, "tensor": [[-1.94, 0, 0], [0, -2.24, 0], [0, 0, -2.02]]}, {"site": "O7", "mean": -2.02, "tensor": [[-1.98, 0, 0], [0, -2.07, 0], [0, 0, -2.01]]}, {"site": "O8", "mean": -2.09, "tensor": [[-1.91, 0, 0], [0, -1.83, 0], [0, 0, -2.52]]}, {"site": "O9", "mean": -1.99, "tensor": [[-1.98, 0, 0], [0, -1.98, 0.02], [0, 0.03, -2.01]]}]}, "structure": {"cell": {"a": 4.169, "b": 8.341, "c": 8.534}, "sites": [["Mg", "1a", 0, 0, 0], ["Mg", "1c", 0, 0, 0.5], ["Mg", "2o", 0.5, 0.2537, 0], ["Mg", "2p", 0.5, 0.25, 0.5], ["Mg", "2s", 0.5, 0, 0.2481], ["Mg", "2t", 0.5, 0.5, 0.245], ["Mg", "4u", 0, 0.2534, 0.2458], ["Ni", "1e", 0, 0.5, 0], ["Al", "1g", 0, 0.5, 0.5], ["O", "1b", 0.5, 0, 0], ["O", "1d", 0.5, 0, 0.5], ["O", "1f", 0.5, 0.5, 0], ["O", "1h", 0.5, 0.5, 0.5], ["O", "2m", 0, 0.2439, 0], ["O", "2n", 0, 0.2606, 0.5], ["O", "2q", 0, 0, 0.254], ["O", "2r", 0, 0.5, 0.2883], ["O", "4v", 0.5, 0.2512, 0.2504]], "relaxed_in": "r²SCAN+U (U = 2.4 eV on Ni)", "starting_structure": "a calculated one from the Materials Project"}, "ground_state": {"method": "r²SCAN+U", "program": "dft", "energy_above_hull_meV_per_atom": 69, "magnetic_order": "antiferromagnetic"}, "notes_on_the_results": {"notes": ["The remaining notes are on the crystal's structure and ground state.", "The lowest calculated mixture of competing phases rests on the fitted energy of Ni, with which that metal's compounds are usually off by 0.1 eV for each of its atoms, and seldom by over 0.3. Alloys and other metal-rich compounds of Ni are left out in r²SCAN+U, and one of them might lower the mixture."]}, "run_times": {"this_property": ["HSE06 single point (64 atoms, 12 k-points, spin-polarised): 25 min on 16 vCPUs (Intel Xeon).", "HSE06 DFPT permittivity and Born charges with their ground state (64 atoms, 12 k-points, further k-points of its own for the field's response, spin-polarised): 35 min on 32 vCPUs (Intel Xeon).", "Together these used 26 vCPU-hours."]}}